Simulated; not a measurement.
{"formula": "Ag3IF2", "space_group": "C2/m", "property": "spin–orbit splittings at the band edges", "method": {"name": "r²SCAN with spin–orbit coupling", "program": "dft", "known_error": "In our tests on 11 semiconductors with no atom heavier than tellurium, r²SCAN's split-off energies were typically 5% under the measured ones (in Carrier and Wei, arXiv:cond-mat/0403409), while its gaps are usually too narrow, and its spin splittings have had only one test against measurement (Sakano et al., arXiv:1205.3005)."}, "notes": ["The bands, and so the gap, were made self-consistent with spin–orbit coupling, with no atom moved.", "The crystal has an inversion, which with time reversal keeps every level twofold, so no band's spins are split.", "Coordinates of k are in the reciprocal axes of the conventional cell.", "The remaining notes are on the crystal's structure and ground state.", "r²SCAN puts Cu's and Ag's filled d levels too high, so such a compound's gap is typically 1 to 2 eV too narrow, and can close."], "values": {"r²SCAN_gap_without_the_coupling_eV": 1.12, "r²SCAN_gap_with_the_coupling_eV": 1.08, "valence_top_at": "near k = (1, 0.39, −0.46)", "conduction_bottom_at": "Γ", "valence_spin_splitting_meV": 0, "valence_spin_splitting_coefficient_α_eV_Å": 0, "conduction_spin_splitting_meV": 0, "conduction_spin_splitting_coefficient_α_eV_Å": 0}, "structure": {"cell": {"a": 16.499, "b": 4.554, "c": 7.215, "beta": 108.25}, "sites": [["Ag", "4i", 0.0472, 0, 0.3684], ["Ag", "4i", 0.2859, 0, 0.6643], ["Ag", "4i", 0.4062, 0, 0.039], ["I", "4i", 0.1369, 0, 0.791], ["F", "4i", 0.1841, 0, 0.3352], ["F", "4i", 0.4448, 0, 0.7581]], "relaxed_in": "r²SCAN", "starting_structure": "a calculated one from the Alexandria database"}, "ground_state": {"method": "r²SCAN", "program": "dft", "energy_above_hull_meV_per_atom": 32, "magnetic_order": "none"}, "notes_on_the_results": {"notes": ["Without the coupling, neither edge is a threefold level that lies clear of the other bands, so no split-off energy is given."]}, "run_times": {"this_property": ["r²SCAN+SOC single point with band energies (12 atoms, 48 k-points, with a search for the band edges over many further k-points): 22 s on 16 vCPUs (Intel Xeon)."]}}